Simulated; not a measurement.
{"formula": "Ca2HfSnN4", "space_group": "P2/m", "property": "lattice thermal conductivity", "of": {"temperature_K": 300}, "method": {"name": "the phonons' Boltzmann equation with three-phonon, four-phonon and isotope scattering, and wave-like tunnelling between branches, on forces from r²SCAN", "program": "The DFT code, phono3py 4.13 and FourPhonon 1.3, with our own scripts for the force constants", "known_error": "In our test of r²SCAN near 300 K on 44 crystals that are bonded in three dimensions, it lay typically 13% above single crystals' measured values and 50% above polycrystals', and one in ten was off by a factor of 2."}, "notes": ["The crystal is taken as perfectly ordered, and any mixing of its elements on one kind of site, as in a solid solution, would usually lower the conductivity, and greatly if their masses differ widely.", "The conductivity is a mean over directions, for the perfect lattice as it is at 0 K, whether or not that survives to this temperature.", "The force constants were fitted to the forces in 178 randomly displaced supercells, with Born charges found by perturbation theory with r²SCAN.", "The strongest bonds set the cubic forces' share, which says little of a loosely held atom.", "The carriers' medians are weighted by the heat that each mode carries, and that of the free path needn't be the product of the other two. These medians follow whichever modes still carry the heat, so more scattering can raise them.", "Branches are counted from the lowest at each wavevector.", "The phonons' mesh has 1,377 wavevectors, and a listed mode's share of the heat is that of all its equivalent wavevectors together. The modes nearest Γ also stand for the longer waves that the mesh misses, so their shares, and those of the lowest frequencies, depend on the mesh.", "Tunnelling between branches is in the conductivity, and is left out of the shares of the heat and of the medians.", "Wavevectors q are in the reciprocal axes of the conventional cell.", "The values leave out spin–orbit coupling.", "The remaining notes are on the crystal's structure and ground state.", "The gap in r²SCAN is typically 20 to 30% too narrow, by our tests."], "structure": {"cell": {"a": 5.728, "b": 3.281, "c": 5.915, "beta": 109.63}, "sites": [["Ca", "1a", 0, 0, 0], ["Ca", "1e", 0.5, 0.5, 0], ["Hf", "1f", 0, 0.5, 0.5], ["Sn", "1g", 0.5, 0, 0.5], ["N", "2m", 0.2302, 0, 0.719], ["N", "2n", 0.2607, 0.5, 0.2854]], "relaxed_in": "r²SCAN", "starting_structure": "a calculated one from the Alexandria database"}, "values": {"conductivity_W_per_m_K": 8.5, "conductivity_by_axis_W_per_m_K": {"a": 7.8, "b": 11, "c": 6.7}, "principal_conductivities_W_per_m_K": [6.5, 7.8, 11], "isotopically_pure_conductivity_W_per_m_K": 8.7, "conductivity_in_100_nm_grains_W_per_m_K": 5.6, "conductivity_by_axis_within_one_100_nm_grain_W_per_m_K": {"a": 5.2, "b": 8.4, "c": 3.4}, "frequency_below_which_heat_is_carried_in_100_nm_grains_cm-1": {"50%": 133, "90%": 299}, "percent_of_heat_by_the_lowest_three_branches_in_100_nm_grains": 43, "lattice_thermal_diffusivity_mm2_per_s": 3.4, "isochoric_heat_capacity_MJ_per_m3_K": 2.53, "heat_carriers": {"median_free_path_nm": 24, "median_speed_km_per_s": 3.5, "median_lifetime_ps": 7.1, "percent_of_heat_capacity_that_carries_half_the_heat": 1.1}, "frequency_below_which_heat_is_carried_cm-1": {"50%": 86, "90%": 269}, "percent_of_heat_by_frequency_cm-1": {"0 to 50": 32, "50 to 100": 25, "100 to 150": 13, "150 to 200": 10, "200 to 250": 9, "250 to 300": 5, "300 to 350": 3, "over 350": 4}, "percent_of_heat_by_branch": {"1": 10, "2": 29, "3": 23, "4": 5, "5": 6, "6": 4, "7 to 24": 24}, "modes_that_carry_the_most_heat": [{"branch": 3, "at": "q = (0, 0, 1/9)", "equivalent_wavevectors": 2, "frequency_cm-1": 46, "speed_km_per_s": 6.8, "lifetime_ps": 90, "percent_of_heat": 5.4}, {"branch": 2, "at": "q = (1/9, 0, −1/9)", "equivalent_wavevectors": 2, "frequency_cm-1": 33, "speed_km_per_s": 4.1, "lifetime_ps": 160, "percent_of_heat": 3.5}, {"branch": 2, "at": "q = (0, 1/17, 0)", "equivalent_wavevectors": 2, "frequency_cm-1": 24, "speed_km_per_s": 3.9, "lifetime_ps": 160, "percent_of_heat": 2.9}, {"branch": 3, "at": "q = (1/9, 0, 0)", "equivalent_wavevectors": 2, "frequency_cm-1": 46, "speed_km_per_s": 6.5, "lifetime_ps": 50, "percent_of_heat": 2.9}, {"branch": 2, "at": "q = (0, 1/17, 1/9)", "equivalent_wavevectors": 4, "frequency_cm-1": 39, "speed_km_per_s": 4.1, "lifetime_ps": 76, "percent_of_heat": 2.8}, {"branch": 2, "at": "q = (1/9, 1/17, 0)", "equivalent_wavevectors": 4, "frequency_cm-1": 38, "speed_km_per_s": 4.0, "lifetime_ps": 73, "percent_of_heat": 2.5}, {"branch": 1, "at": "q = (1/9, 0, −1/9)", "equivalent_wavevectors": 2, "frequency_cm-1": 30, "speed_km_per_s": 3.6, "lifetime_ps": 96, "percent_of_heat": 1.6}, {"branch": 3, "at": "q = (0, 1/17, 0)", "equivalent_wavevectors": 2, "frequency_cm-1": 44, "speed_km_per_s": 7.1, "lifetime_ps": 27, "percent_of_heat": 1.6}], "heat_capacity_weighted_anharmonic_linewidth_percent_of_frequency": 2.4, "cubic_forces_at_classical_thermal_displacements_percent_of_harmonic": 13, "four_phonon_percent_of_heat_carrying_phonons_scattering": 9, "tunnelling_percent_of_conductivity": 4}, "ground_state": {"method": "r²SCAN", "program": "dft", "energy_above_hull_meV_per_atom": 46, "magnetic_order": "none"}, "notes_on_the_results": {"notes": ["The direction of the lowest principal value lies 1° from the normal to a and b.", "The conductivity would be 10% higher without four-phonon scattering, and 1% lower in the relaxation-time approximation.", "Our own correction for the longest sound waves, which phono3py's mesh samples poorly, gives 13% of the conductivity.", "The grains' walls are taken to scatter every phonon. The conductivity in grains includes 0.31 W/(m K) of tunnelling, which was calculated again with the walls' scattering added to the modes' widths. The values by axis within one grain include tunnelling.", "Tunnelling isn't calculated again for the mean values without four-phonon scattering and with one isotope of each element, but is held at 0.31 W/(m K).", "By the fitted force constants, the lowest optical mode at Γ is 85 cm⁻¹, moving the atoms mostly along b, with 57% of its kinetic energy on Hf, 24% on Sn and 10% on Ca; and the lowest mode of the waves that double the cell, at q = (1/2, 0, 0), is 61 cm⁻¹, moving the atoms mostly along b, with 97% of its kinetic energy on Hf. A mode can be low because its atoms are heavy, so these shares needn't show which atom is held most loosely.", "A separate calculation of its harmonic spectrum, by frozen waves, found no imaginary mode at its own wavevectors."]}, "run_times": {"this_property": ["Drawing of randomly displaced supercells: 1 s on 4 vCPUs (AMD EPYC).", "r²SCAN single point, 158 runs: from 11 s (24 atoms, 15 k-points) to 45 s (32 atoms, 18 k-points) on 4 vCPUs, summing to 58 min.", "r²SCAN single point, 24 runs: from 6 s (40 atoms, 15 k-points) to 21 s (40 atoms, 36 k-points) on 16 vCPUs (AMD EPYC), summing to 4.6 min.", "r²SCAN DFPT permittivity and Born charges with their ground state (8 atoms, 140 k-points, 576-point k-mesh for the density and further k-points of its own for the field's response): 46 s on 16 vCPUs (AMD EPYC).", "phono3py and FourPhonon, phonon Boltzmann transport with three-phonon scattering and randomly sampled four-phonon processes, after a fit of force constants to given forces (8 atoms, 1,377 three-phonon q-points): 6.0 min on 16 vCPUs (AMD EPYC).", "Together these used 6.9 vCPU-hours."]}}